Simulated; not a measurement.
{"formula": "BeSe", "space_group": "F-43m", "property": "core-level shift in X-ray photoemission", "of": {"line": "Be 1s", "reference": "beryllium, in space group 194"}, "method": {"name": "r²SCAN without spin–orbit coupling, with a core electron taken out of one atom in a supercell of 32 atoms, and the valence electrons relaxed (ΔSCF). Our own script subtracts the reference crystal's result", "program": "VASP 6.6.1, with our DFT code and pydefect 0.10.1 for a charged supercell's images", "known_error": "In our tests on 31 lines of mostly covalent crystals with a gap and no oxygen or halogen, it missed the measured shifts by 0.3 eV on average, usually too high, and by about 0.9 in diamond, AlN and ZnS, while in ionic oxides most shifts were about 1 eV too high."}, "notes": ["The hole leaves the supercell charged. The screening part includes a correction of +0.46 eV for its periodic images, with the electrons' permittivity of 5.6 that our DFT code gives in r²SCAN.", "Counted from the valence band's top, as the known error's measurements of such crystals are too, a shift tells as much of that top as of the atom's charge. Counted from the Fermi level, as most spectra are, the line would lie higher by up to that top's real distance from the conduction band. The top is r²SCAN's, whose error differs between kinds of state, so a small shift between two crystals with unlike tops may be the functional's.", "A positive shift is a higher binding energy than the reference's. The initial-state part is from the level's depth in the ground state, and the screening part is positive where the hole is screened less well than in the reference. Satellites, vibrations and surfaces are left out.", "The level's depth is from the crystal's own cell, and the screening part from two runs of the supercell with the same settings, with the hole and without. There the hole's atom is a species of its own, and the others may have softer PAW files.", "The reference was calculated at its measured structure.", "The remaining notes are on the crystal's structure and ground state.", "The gap in r²SCAN is typically 20 to 30% too narrow, by our tests."], "values": {"binding_energy_from_the_valence_band_top_eV": 111.99, "binding_energy_shift_eV": 0.19, "initial_state_part_eV": -0.37, "screening_part_eV": 0.56, "counted_from": "the valence band's top", "reference_counted_from": "the Fermi level"}, "structure": {"cell": {"a": 5.162}, "sites": [["Be", "4a", 0, 0, 0], ["Se", "4c", 0.25, 0.25, 0.25]], "relaxed_in": "r²SCAN", "starting_structure": "a calculated one from the Materials Project"}, "ground_state": {"method": "r²SCAN", "program": "our DFT code", "energy_above_hull_meV_per_atom": 0, "magnetic_order": "none"}, "run_times": {"this_property": ["Our DFT code, r²SCAN DFPT permittivity and Born charges with their ground state (2 atoms, 7×7×7 k-mesh, 7×7×7 k-mesh for the density and further k-points of its own for the field's response): 14 s on 4 vCPUs (Intel Xeon).", "pydefect, image-charge correction: 1 s on 4 vCPUs (Intel Xeon).", "Its runs, timed or not, include those on its reference."]}}